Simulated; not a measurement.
{"property": "hyperfine couplings of a paramagnetic defect, as ESR and ENDOR would see them", "host": "silicon", "formula": "Si", "defect": "Ga on a site of Si next to an interstitial Cr", "symbol": "Ga_Si–Cr_i", "charge": 1, "spin_S": "2", "method": "Every coupling is calculated by DFT, and not measured, in the plane-wave PAW program VASP 6.6.1 (a patched build), with the tensors as in Szász, Hornos, Marsman and Gali (Phys. Rev. B 88, 075202). Each is under its method's name: the screened hybrid HSE06; DD-PBE0, an unscreened hybrid with a share of 1/ε∞ = 0.089 of exact exchange (with ε∞ from HSE06 in our DFT code); the meta-GGA r²SCAN; or the GGA PBEsol. With less exact exchange a trapped carrier tends to spread further. The cell has 216 sites, on r²SCAN's lattice from our DFT code, with the Γ point alone, a cutoff of 400 eV and the PAW files Cr_pv, Ga_GW and Si_GW. The starting structure and the spin came from an earlier search over sites, shapes and spins, in r²SCAN and HSE06 in our DFT code. HSE06 relaxed it at that spin, aiming at forces under 0.05 eV/Å. Each method was then made self-consistent at that one structure and spin, from HSE06's orbitals. To show the one k-point's error, which is probably smaller in the hybrids, PBEsol was also run on a 2×2×2 Monkhorst–Pack mesh. The contact term includes VASP's perturbative term for the core's polarisation at Cr, which VASP finds with a GGA's potential in every method. It leaves out the frozen core's polarisation at Ga and Si. No quadrupole coupling is given for Ga, as the field gradient there depends too much on the PAW file or on spin–orbit coupling. No zero-field splitting is given, since this method can't give one for spins on heavier atoms or on separate anions. The calculation is scalar-relativistic, with no spin–orbit coupling, and so has no g shift and no orbital term. It has no vibrations either. Nuclear spins, moments and abundances are from EasySpin's table, after Stone (IAEA INDC(NDS)-0658 and 0650).", "lab_check": "For transition-metal guests' own nuclei, the method missed its check against 28 measured couplings: HSE06's median error in a coupling's size was 39%, with 8 within 30%. DD-PBE0's was 39%, r²SCAN's 51% and PBEsol's 48%. Even the 16 d³ and d⁵ ions of V to Fe, which have little orbital moment, were all too small in size in HSE06, by 30 to 57%. The 5 d⁷ and d⁸ ions of Co, Ni and Cu, whose orbital term is left out, were all too large, by 15 to 216%. For nuclei other than transition-metal guests' own, the method passed its check against 73 measured couplings of 45 centres: HSE06's median error in a coupling's size was 7%, with 65 within 30%. DD-PBE0's was 7%, r²SCAN's 10% and PBEsol's 19%. HSE06's median error in 16 measured quadrupole couplings' sizes was 8%, and 58 of 71 centres had the point group of their source's model. Signs weren't checked, and many of the measured values were read from abstracts or from others' tables. Another 8 measured centres have no finished calculation.", "known_error": "In tests in HSE06 on a few centres, the largest coupling of the atom with the most spin changed by up to 7% in a cell twice as large (5 centres, in SiC, AlN, Si₃N₄ and HfO₂), by up to 3% with a higher cutoff and finer grids (9 centres), and by under 1% when relaxed further (10). In the first two of those tests, weaker couplings changed by up to 11% and 6%. All of those were at the Γ point. For five more centres in smaller cells of InGaZnO₄, In₂O₃ and ZnO, three of them at a mean-value point, the higher cutoff and finer grids changed none by over 4%. In narrower gaps the spin reaches further, and the errors are larger: for Se⁺ in Si, in PBEsol, 512 sites on a mesh changed the nearest Si's coupling by about 20%, and a weaker one by over a factor of two. Each PAW file was tested on a few small radicals or free ions, against all-electron X2C in PySCF in the same functional, with the coupling's operator by our own code. Each isotope below has VASP's error in a for the worst test with s-like spin, and for the worst with pure p or d spin, whose a comes from polarisation alone, where there was such a test. Those errors are percentages of the all-electron HSE06 value, and a positive one lies on the side away from zero. With p or d spin, much of r²SCAN's and PBEsol's difference from HSE06 in a is this error in the core's treatment, so b and the atoms' spins compare the functionals more fairly. The field gradients weren't tested in that way. Quadrupole couplings of B, Zn, Ga, Ge and In may be somewhat off. Searching 61 defects again, with three times the random moves, found a lower state at 7 of their 183 stable charges (4%).", "definitions": "Couplings are for H = S·A·I, with the state's whole spin S, and include the sign of the isotope's magnetic moment. The isotropic part a is the contact term. The axial part b is half of the dipolar principal value of largest size, so an axial tensor has a + 2b along its axis and a − b across it. At g = 2, 28.0 MHz splits a line by 1 mT. Vzz is the electric field gradient's principal value of largest size, and η is |Vxx − Vyy|/|Vzz|. In the methods other than HSE06, b and Vzz are from the principal values whose axes lie nearest to HSE06's. An atom's spin is the net spin, in electrons, of all the space that is nearer to it than to any other atom, so a vacancy's is shared among its neighbours. The parts by angular momentum are those within its PAW sphere, which misses much of a diffuse orbital and can take in some of a neighbour's. Places are in Å from the defect's middle. They and the axes are in the Cartesian frame of the primitive cell below. A small v is a vacancy.", "notes": ["Spin lies in the d shell of Cr. Except in high-spin d⁵ and octahedral d³, the missing orbital term can change its couplings by up to a factor of three, or even their sign."], "structure_in_HSE06": {"in_words": "One Ga lies on a 4-fold site of Si, with 4 Si at 2.33 to 2.54 Å and 1 Cr at 2.46 Å. One Cr lies between the sites, with 1 Ga at 2.46 Å and 9 Si at 2.52 to 2.82 Å. Those two atoms are 2.46 Å apart.", "atoms_as_element_x_y_z_spin": ["Ga -0.75 0.69 -0.69 -0.03", "Cr 0.75 -0.69 0.69 3.70", "Si -2.03 2.06 -2.07 -0.01", "Si -2.01 -0.80 0.80 0.05", "Si 2.26 -2.20 -0.66 0.06", "Si 2.26 0.66 2.20 0.06", "Si 0.85 -0.80 -1.97 -0.01", "Si 0.86 1.97 0.80 -0.01", "Si -0.65 -2.19 2.19 0.05", "Si 0.79 -0.77 3.49 0.03", "Si 0.79 -3.49 0.77 0.03", "Si 3.57 -0.76 0.76 0.04"]}, "spin_on_all_atoms_by_element": {"HSE06": {"Cr": 3.7, "Ga": -0.03, "Si": 0.33}, "DD-PBE0": {"Cr": 3.42, "Ga": -0.01, "Si": 0.58}, "r²SCAN": {"Cr": 3.53, "Ga": -0.02, "Si": 0.49}, "PBEsol": {"Cr": 3.03, "Ga": 0.02, "Si": 0.95}, "PBEsol on the mesh": {"Cr": 3.14, "Ga": 0.01, "Si": 0.85}}, "isotopes": {"⁶⁹Ga": {"I": "3/2", "γ/2π_MHz/T": 10.248, "Q_barn": 0.171, "natural_abundance_percent": 60.108, "tests_on_radicals": {"with s-like spin": {"all_electron_a_in_HSE06_MHz": 1783, "VASP's_error_percent": {"HSE06": 1, "r²SCAN": -4, "PBEsol": 1}}, "with pure p spin": {"all_electron_a_in_HSE06_MHz": -310, "VASP's_error_percent": {"HSE06": 6, "r²SCAN": 39, "PBEsol": 2}}, "VASP's_error_in_b_in_HSE06_percent": 3}}, "⁵³Cr": {"I": "3/2", "γ/2π_MHz/T": -2.411, "Q_barn": -0.15, "natural_abundance_percent": 9.501, "tests_on_radicals": {"with pure d spin": {"all_electron_a_in_HSE06_MHz": 62.9, "VASP's_error_percent": {"HSE06": 1, "r²SCAN": 27, "PBEsol": 7}}}}, "²⁹Si": {"I": "1/2", "γ/2π_MHz/T": -8.465, "natural_abundance_percent": 4.6832, "tests_on_radicals": {"with s-like spin": {"all_electron_a_in_HSE06_MHz": -416, "VASP's_error_percent": {"HSE06": 1, "r²SCAN": -5, "PBEsol": 2}}, "with pure p spin": {"all_electron_a_in_HSE06_MHz": -145, "VASP's_error_percent": {"HSE06": 3, "r²SCAN": -15, "PBEsol": 8}}, "VASP's_error_in_b_in_HSE06_percent": -1}}}, "about_the_shells": "No symmetry was imposed on the runs. The approximate point group has those of the crystal's operations that keep the nearby atoms within 0.07 Å (0.2 Å in a flexible network, if its bonds match), and the main spins and their couplings within 15%, in HSE06 or on a mesh if one was run. Spins and tensors are averaged over it, since the supercell and its k-point often have less symmetry than the defect. Where they split like nuclei by more than that, the group found is too low. A shell is the nuclei of one element that lie about as far from the defect's middle and whose principal values match within about 5% of the largest, by symmetry or by chance. Its values are their mean, and its place, neighbours and axis are those of one of them. Only the defect's own atoms, those with the most spin and the most strongly coupled are given, and none that lies nearly as close to the defect's image in the next cell. The values are for one frozen structure, whose spin can be gathered on fewer atoms than ESR finds. A real centre that hops or tunnels between like distortions shows their average, and one on another of the host's sites may differ.", "approximate_point_group": "Cs", "shells": [{"nucleus": "⁶⁹Ga", "count": 1, "role": "the defect's own", "place_Å": "-0.75 0.69 -0.69", "from_the_nearest_atom_with_the_most_spin_Å": 2.46, "neighbours": "4 Si at 2.33 to 2.54 Å and 1 Cr at 2.46 Å", "spin_on_each_atom": {"HSE06": -0.033, "DD-PBE0": -0.007, "r²SCAN": -0.016, "PBEsol": 0.02, "PBEsol on the mesh": 0.012}, "spin_in_its_sphere_in_HSE06": {"s": -0.007, "p": -0.051, "d": 0.01}, "isotropic_a_MHz": {"PBEsol": -8.14, "PBEsol on the mesh": -14.4}, "axial_b_MHz": {"HSE06": -6.65, "DD-PBE0": -5.6, "r²SCAN": -5.87, "PBEsol": -4.44, "PBEsol on the mesh": -3.78}, "principal_values_in_HSE06_MHz": [-36.2, -19.7, -12.9], "axis_of_b_in_HSE06": "0.00 0.71 0.71"}, {"nucleus": "⁵³Cr", "count": 1, "role": "the defect's own and the one with the most spin in HSE06", "place_Å": "0.75 -0.69 0.69", "neighbours": "1 Ga at 2.46 Å and 9 Si at 2.52 to 2.82 Å", "spin_on_each_atom": {"HSE06": 3.701, "DD-PBE0": 3.423, "r²SCAN": 3.527, "PBEsol": 3.032, "PBEsol on the mesh": 3.138}, "spin_in_its_sphere_in_HSE06": {"s": 0.037, "p": 0.038, "d": 3.464}, "isotropic_a_MHz": {"HSE06": 17.7, "DD-PBE0": 15.5, "r²SCAN": 6.92, "PBEsol": 14.2, "PBEsol on the mesh": 14.5}, "core's_part_of_a_in_HSE06_MHz": 49.5, "axial_b_MHz": {"HSE06": -3.17, "DD-PBE0": -2.76, "r²SCAN": -2.29, "PBEsol": -2.31, "PBEsol on the mesh": -2.25}, "principal_values_in_HSE06_MHz": [21.0, 20.7, 11.4], "axis_of_b_in_HSE06": "0.97 0.16 -0.16", "quadrupole_coupling_eQVzz/h_MHz": {"HSE06": 17.6, "DD-PBE0": 13.5, "r²SCAN": 11.4, "PBEsol": 9.35, "PBEsol on the mesh": 9.21}, "η_in_HSE06": 0.29}, {"nucleus": "²⁹Si", "count": 2, "place_Å": "0.85 -0.80 -1.97", "from_the_nearest_atom_with_the_most_spin_Å": 2.66, "neighbours": "3 Si at 2.35 to 2.38 Å, 1 Ga at 2.53 Å and 1 Cr at 2.66 Å", "spin_on_each_atom": {"HSE06": -0.008, "DD-PBE0": 0.015, "r²SCAN": 0.011, "PBEsol": 0.038, "PBEsol on the mesh": 0.035}, "spin_in_its_sphere_in_HSE06": {"s": -0.004, "p": -0.013, "d": 0.001}, "isotropic_a_MHz": {"HSE06": 8.19, "DD-PBE0": 6.09, "r²SCAN": 6.61, "PBEsol": 4.65, "PBEsol on the mesh": 4.46}, "axial_b_MHz": {"HSE06": 2.3, "DD-PBE0": 2.17, "r²SCAN": 2.37, "PBEsol": 1.99, "PBEsol on the mesh": 1.74}, "principal_values_in_HSE06_MHz": [12.8, 7.88, 3.9]}, {"nucleus": "²⁹Si", "count": 1, "place_Å": "-0.65 -2.19 2.19", "from_the_nearest_atom_with_the_most_spin_Å": 2.54, "neighbours": "4 Si at 2.33 to 2.41 Å and 1 Cr at 2.54 Å", "spin_on_each_atom": {"HSE06": 0.051, "DD-PBE0": 0.069, "r²SCAN": 0.068, "PBEsol": 0.089, "PBEsol on the mesh": 0.083}, "spin_in_its_sphere_in_HSE06": {"s": -0.004, "p": 0.004, "d": 0.008}, "isotropic_a_MHz": {"HSE06": 8.62, "DD-PBE0": 7.95, "r²SCAN": 8.22, "PBEsol": 5.69, "PBEsol on the mesh": 5.66}, "axial_b_MHz": {"HSE06": -0.74, "DD-PBE0": -0.81, "r²SCAN": -0.75, "PBEsol": -0.84, "PBEsol on the mesh": -0.75}, "principal_values_in_HSE06_MHz": [10.1, 8.65, 7.13]}, {"nucleus": "²⁹Si", "count": 2, "place_Å": "2.26 -2.20 -0.66", "from_the_nearest_atom_with_the_most_spin_Å": 2.52, "neighbours": "4 Si at 2.33 to 2.42 Å and 1 Cr at 2.52 Å", "spin_on_each_atom": {"HSE06": 0.056, "DD-PBE0": 0.073, "r²SCAN": 0.071, "PBEsol": 0.093, "PBEsol on the mesh": 0.087}, "spin_in_its_sphere_in_HSE06": {"s": -0.003, "p": 0.006, "d": 0.007}, "isotropic_a_MHz": {"HSE06": 7.73, "DD-PBE0": 7.24, "r²SCAN": 7.57, "PBEsol": 5.23, "PBEsol on the mesh": 5.34}, "axial_b_MHz": {"HSE06": 0.97, "DD-PBE0": 1.11, "r²SCAN": 1.15, "PBEsol": 1.26, "PBEsol on the mesh": 1.1}, "principal_values_in_HSE06_MHz": [9.66, 7.57, 5.94]}, {"nucleus": "²⁹Si", "count": 1, "place_Å": "-2.01 -0.80 0.80", "from_the_nearest_atom_with_the_most_spin_Å": 2.76, "neighbours": "3 Si at 2.34 to 2.39 Å, 1 Ga at 2.45 Å and 1 Cr at 2.76 Å", "spin_on_each_atom": {"HSE06": 0.054, "DD-PBE0": 0.068, "r²SCAN": 0.065, "PBEsol": 0.078, "PBEsol on the mesh": 0.069}, "spin_in_its_sphere_in_HSE06": {"s": 0.002, "p": 0.012, "d": 0.003}, "isotropic_a_MHz": {"HSE06": -3.94, "DD-PBE0": -2.86, "r²SCAN": -2.97, "PBEsol": -1.49, "PBEsol on the mesh": -2.78}, "axial_b_MHz": {"HSE06": -2.07, "DD-PBE0": -2.34, "r²SCAN": -2.45, "PBEsol": -2.51, "PBEsol on the mesh": -2.27}, "principal_values_in_HSE06_MHz": [-8.07, -1.94, -1.8], "axis_of_b_in_HSE06": "0.02 0.71 -0.71"}, {"nucleus": "²⁹Si", "count": 1, "place_Å": "-1.98 -3.55 3.55", "from_the_nearest_atom_with_the_most_spin_Å": 4.88, "neighbours": "4 Si at 2.33 to 2.36 Å", "spin_on_each_atom": {"HSE06": 0.018, "DD-PBE0": 0.023, "r²SCAN": 0.021, "PBEsol": 0.029, "PBEsol on the mesh": 0.028}, "spin_in_its_sphere_in_HSE06": {"s": 0.003, "p": 0.005, "d": 0.001}, "isotropic_a_MHz": {"HSE06": -6.42, "DD-PBE0": -7.0, "r²SCAN": -7.59, "PBEsol": -7.16, "PBEsol on the mesh": -7.53}, "axial_b_MHz": {"HSE06": -0.69, "DD-PBE0": -0.83, "r²SCAN": -0.76, "PBEsol": -0.96, "PBEsol on the mesh": -0.89}, "principal_values_in_HSE06_MHz": [-7.8, -5.73, -5.73], "axis_of_b_in_HSE06": "0.58 0.58 -0.58"}, {"nucleus": "²⁹Si", "count": 2, "place_Å": "3.58 -3.56 -2.00", "from_the_nearest_atom_with_the_most_spin_Å": 4.85, "neighbours": "4 Si at 2.33 to 2.36 Å", "spin_on_each_atom": {"HSE06": 0.009, "DD-PBE0": 0.015, "r²SCAN": 0.011, "PBEsol": 0.023, "PBEsol on the mesh": 0.023}, "spin_in_its_sphere_in_HSE06": {"s": 0.002, "d": 0.001}, "isotropic_a_MHz": {"HSE06": -5.23, "DD-PBE0": -5.9, "r²SCAN": -6.32, "PBEsol": -6.22, "PBEsol on the mesh": -6.54}, "axial_b_MHz": {"HSE06": -0.34, "DD-PBE0": -0.5, "r²SCAN": -0.4, "PBEsol": -0.67, "PBEsol on the mesh": -0.65}, "principal_values_in_HSE06_MHz": [-5.91, -4.96, -4.83], "axis_of_b_in_HSE06": "-0.58 0.70 0.43"}], "agreement_between_methods": {"about": "Each is against HSE06. The overlap is 1 − Σ|s − s′|/Σ(|s| + |s′|) over all atoms, and is 1 where their spins are the same. The counts and the mean are over the shells above that have a principal value of 5 MHz or more in HSE06, and the mean is of the changes' sizes, in the principal value whose axis lies nearest to that of HSE06's largest.", "DD-PBE0": {"overlap_of_the_atoms'_spins": 0.93, "shells_with_the_same_sign_of_a": "8 of 8", "same_strongest_shell": true, "mean_change_in_the_largest_principal_value_percent": 12}, "r²SCAN": {"overlap_of_the_atoms'_spins": 0.95, "shells_with_the_same_sign_of_a": "8 of 8", "same_strongest_shell": true, "mean_change_in_the_largest_principal_value_percent": 16}, "PBEsol": {"overlap_of_the_atoms'_spins": 0.84, "shells_with_the_same_sign_of_a": "8 of 8", "same_strongest_shell": true, "mean_change_in_the_largest_principal_value_percent": 27}}, "host_crystal": {"space_group": "Fd-3m", "primitive_cell_Å": ["0.0000 2.7221 -2.7221", "-2.7221 -2.7221 0.0000", "0.0000 2.7221 2.7221"], "supercell_matrix": [[-3, -6, -3], [-3, 0, 3], [-3, 0, -3]], "nearest_image_Å": 16.3}, "run_times": ["a rough start in PBEsol or PBEsol+U, an HSE06 relaxation, and the couplings in HSE06 and then in the three other methods, and in PBEsol on a mesh, in VASP (217 atoms): 7,895 s on 32 vCPUs (AMD EPYC)."]}